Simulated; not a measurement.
{"material": "amorphous Hf₀.₆Al₀.₄O₁.₈ on monolayer MoTe₂", "family": "amorphous insulators on monolayer channels", "design": {"channel": "MoTe2", "host": "Hf", "guest": "Al", "share": 0.4, "nitrogen": 0}, "what": "one cell of amorphous Hf₀.₆Al₀.₄O₁.₈", "formula": "Al16Hf24O72", "method": "Quenched from the melt with the learned potential PET-MAD, which also gave the vibrations, and relaxed with its cell in r²SCAN (our DFT code). The gap with vibrations is from one snapshot, so its difference from the gap at rest is noisy. A gap is at Γ. It passes over one filled level for every 20 anions, and up to as many empty ones that are spread over fewer than ten atoms. The optical permittivity is from r²SCAN in VASP.", "check_against_measurements": {"summary": "This method failed its check, against 20 barriers for holes by photoemission on MoS₂ and WS₂ of one or more layers. A change of insulator was 1.31 eV off (root mean square), where 0.5 was allowed and predicting no change gives 1.28. The values were 1.0 eV off, and the worst, one each of TiO₂ and ZnO, 2.5 eV. Three changes of channel on silica were 0.95 eV off, against 0.57. Six conduction edges by internal photoemission were from 0.4 eV too low to 1.4 eV too high. These figures are from before hydrogen was tethered to the anions in the melt. The channel's gap, which the barrier for electrons subtracts, is unchecked, as are the density, the permittivity and the bonds.", "properties": {}}, "caveats": ["By our own rule, a cell is partly crystallised if its cations' strongest Bragg peak is over half a perfect crystal's. Glassy ones have 0.15 to 0.4 of it, and some lie between.", "The hybrid's gaps of these glasses can miss those of real films by about 2 eV either way. Silica's is 9.9 eV against a measured 8.9 (Afanas'ev and Stesmans, 2000)."], "quench_ps": 13.8, "partly_crystallised": false, "density_g_cm3": 6.801, "optical_permittivity_zz": 3.434, "gap_ev": {"r2scan": 4.481, "hse06": 5.601, "dielectric_dependent_pbe0": 6.763, "dielectric_dependent_pbe0_with_vibrations": 6.366}, "cations": {"Al": {"anions_around": 4.5, "median_bond_angstrom": 1.811}, "Hf": {"anions_around": 6.375, "median_bond_angstrom": 2.112}}, "largest_force_left_ev_angstrom": 0.029, "structure_from_learned_potential": {"lattice_angstrom": [[11.352, 0.0, 0.0], [0.0, 11.352, 0.0], [0.0, 0.0, 11.352]], "sites_fractional": [["O", 0.2183, 0.1777, 0.6095], ["O", 0.8894, 0.265, 0.6907], ["O", 0.4247, 0.6225, 0.8361], ["O", 0.7639, 0.8649, 0.9996], ["Hf", 0.9688, 0.4248, 0.6942], ["Hf", 0.7665, 0.3808, 0.2925], ["Al", 0.4238, 0.8182, 0.0874], ["Hf", 0.7494, 0.505, 0.9606], ["O", 0.6506, 0.2658, 0.2433], ["O", 0.3419, 0.4888, 0.5301], ["O", 0.7884, 0.8398, 0.2544], ["Hf", 0.5047, 0.7701, 0.8096], ["O", 0.4137, 0.4052, 0.1955], ["O", 0.5492, 0.1715, 0.7437], ["O", 0.3092, 0.9199, 0.0647], ["Hf", 0.2452, 0.3915, 0.1693], ["Al", 0.77, 0.785, 0.8572], ["O", 0.7863, 0.0749, 0.7101], ["O", 0.2101, 0.72, 0.9206], ["Al", 0.2157, 0.4185, 0.8376], ["O", 0.4318, 0.6204, 0.3066], ["Al", 0.9351, 0.8317, 0.2976], ["O", 0.536, 0.0708, 0.3506], ["Hf", 0.5759, 0.3009, 0.8786], ["O", 0.4899, 0.099, 0.09], ["O", 0.755, 0.3377, 0.8906], ["Hf", 0.2957, 0.6264, 0.4238], ["O", 0.8123, 0.5031, 0.7523], ["O", 0.5698, 0.434, 0.7521], ["O", 0.0707, 0.8049, 0.602], ["O", 0.24, 0.2325, 0.1065], ["O", 0.1526, 0.0509, 0.9783], ["O", 0.0187, 0.6029, 0.6766], ["Al", 0.0067, 0.0737, 0.0193], ["O", 0.6542, 0.9041, 0.8152], ["O", 0.5186, 0.8463, 0.2028], ["O", 0.6497, 0.5039, 0.2878], ["O", 0.4213, 0.2593, 0.5258], ["O", 0.0626, 0.4049, 0.1775], ["Hf", 0.5263, 0.5303, 0.1653], ["Hf", 0.0661, 0.5908, 0.2589], ["Hf", 0.3737, 0.1764, 0.7231], ["O", 0.9625, 0.0263, 0.1553], ["Hf", 0.8418, 0.1555, 0.5444], ["O", 0.9356, 0.755, 0.4324], ["O", 0.2332, 0.5466, 0.7519], ["O", 0.6754, 0.6226, 0.0894], ["O", 0.3235, 0.837, 0.7563], ["Hf", 0.4123, 0.5165, 0.6963], ["O", 0.4092, 0.2422, 0.91], ["Hf", 0.9115, 0.7182, 0.6008], ["Al", 0.948, 0.3221, 0.1117], ["Hf", 0.3277, 0.1202, 0.0158], ["O", 0.1515, 0.7218, 0.366], ["O", 0.0755, 0.3792, 0.5482], ["O", 0.8383, 0.3126, 0.4511], ["O", 0.9896, 0.0404, 0.6274], ["Hf", 0.6836, 0.9454, 0.3514], ["Al", 0.579, 0.1369, 0.2136], ["O", 0.9522, 0.2224, 0.9953], ["Hf", 0.2587, 0.3306, 0.511], ["Hf", 0.2284, 0.9041, 0.9035], ["O", 0.2018, 0.2841, 0.3526], ["Al", 0.098, 0.8438, 0.4534], ["O", 0.3783, 0.8081, 0.4217], ["O", 0.9234, 0.2443, 0.2474], ["O", 0.3197, 0.3503, 0.7332], ["Hf", 0.0251, 0.3408, 0.3759], ["O", 0.6612, 0.671, 0.8232], ["O", 0.6605, 0.1443, 0.5367], ["O", 0.2635, 0.4544, 0.9806], ["Hf", 0.3501, 0.8818, 0.577], ["Al", 0.6262, 0.7531, 0.5514], ["O", 0.868, 0.8253, 0.7406], ["O", 0.0292, 0.9408, 0.3501], ["Al", 0.954, 0.0831, 0.299], ["O", 0.9672, 0.7237, 0.1868], ["O", 0.541, 0.6188, 0.62], ["O", 0.8509, 0.6637, 0.9484], ["Hf", 0.804, 0.734, 0.1068], ["Al", 0.5142, 0.1466, 0.4851], ["Hf", 0.6281, 0.009, 0.6699], ["Al", 0.6741, 0.5607, 0.701], ["Al", 0.113, 0.0843, 0.5443], ["Al", 0.9644, 0.9515, 0.7542], ["O", 0.9319, 0.491, 0.3349], ["O", 0.0679, 0.3827, 0.8242], ["O", 0.7454, 0.6598, 0.5911], ["O", 0.7017, 0.909, 0.5386], ["Al", 0.276, 0.6106, 0.0098], ["O", 0.2788, 0.7061, 0.5876], ["O", 0.6799, 0.1363, 0.9301], ["Hf", 0.8385, 0.1854, 0.847], ["O", 0.5831, 0.4376, 0.0035], ["O", 0.186, 0.4973, 0.3575], ["O", 0.4109, 0.663, 0.074], ["O", 0.018, 0.158, 0.4374], ["Al", 0.4868, 0.7626, 0.3238], ["O", 0.4456, 0.041, 0.5897], ["O", 0.3237, 0.0497, 0.8369], ["O", 0.2021, 0.959, 0.5073], ["O", 0.6824, 0.0254, 0.1759], ["Hf", 0.1662, 0.7086, 0.7302], ["O", 0.822, 0.0519, 0.3848], ["O", 0.1967, 0.5864, 0.1434], ["Hf", 0.632, 0.9887, 0.009], ["O", 0.9306, 0.0322, 0.8853], ["O", 0.6155, 0.7742, 0.4], ["O", 0.5021, 0.8641, 0.9612], ["O", 0.5224, 0.8383, 0.6417], ["O", 0.0871, 0.8712, 0.8082], ["O", 0.8301, 0.4262, 0.1052]]}, "structure_after_r2scan": {"lattice_angstrom": [[11.908, 0.072, 0.12], [0.072, 11.092, 0.052], [0.12, 0.052, 10.848]], "sites_fractional": [["O", 0.2221, 0.1993, 0.6119], ["O", 0.8982, 0.2655, 0.7165], ["O", 0.4216, 0.593, 0.8037], ["O", 0.7368, 0.8476, 0.0071], ["Hf", 0.9675, 0.4323, 0.7197], ["Hf", 0.7729, 0.3814, 0.2927], ["Al", 0.4101, 0.7983, 0.0582], ["Hf", 0.7401, 0.4889, 0.9614], ["O", 0.6764, 0.2565, 0.23], ["O", 0.3393, 0.5168, 0.5191], ["O", 0.8098, 0.8516, 0.254], ["Hf", 0.5057, 0.7443, 0.7793], ["O", 0.4104, 0.392, 0.2004], ["O", 0.5427, 0.1467, 0.7577], ["O", 0.3496, 0.9531, 0.0467], ["Hf", 0.2474, 0.3754, 0.1865], ["Al", 0.7622, 0.7691, 0.8532], ["O", 0.7745, 0.0838, 0.6889], ["O", 0.2697, 0.7512, 0.004], ["Al", 0.2083, 0.447, 0.8512], ["O", 0.4473, 0.6244, 0.3076], ["Al", 0.9604, 0.8587, 0.2553], ["O", 0.4572, 0.1588, 0.3261], ["Hf", 0.5766, 0.2508, 0.9202], ["O", 0.5051, 0.1411, 0.0652], ["O", 0.7412, 0.3075, 0.9056], ["Hf", 0.2886, 0.6416, 0.3865], ["O", 0.812, 0.4885, 0.7763], ["O", 0.5941, 0.4163, 0.7246], ["O", 0.0263, 0.8397, 0.5895], ["O", 0.2254, 0.222, 0.1085], ["O", 0.1489, 0.0277, 0.9868], ["O", 0.9908, 0.6071, 0.6462], ["Al", 0.0084, 0.0576, 0.0161], ["O", 0.6582, 0.8705, 0.7827], ["O", 0.5077, 0.843, 0.1684], ["O", 0.6451, 0.4834, 0.3164], ["O", 0.4305, 0.2918, 0.5621], ["O", 0.0704, 0.4229, 0.1782], ["Hf", 0.5315, 0.5107, 0.1783], ["Hf", 0.0543, 0.611, 0.274], ["Hf", 0.3687, 0.1958, 0.7215], ["O", 0.9629, 0.0061, 0.1619], ["Hf", 0.8791, 0.1639, 0.5602], ["O", 0.9565, 0.732, 0.391], ["O", 0.1919, 0.5922, 0.7962], ["O", 0.6814, 0.6031, 0.1107], ["O", 0.3383, 0.8303, 0.7471], ["Hf", 0.4484, 0.4837, 0.6668], ["O", 0.4022, 0.2594, 0.8971], ["Hf", 0.8855, 0.7381, 0.5616], ["Al", 0.9656, 0.3282, 0.1057], ["Hf", 0.328, 0.1267, 0.0094], ["O", 0.1607, 0.7551, 0.3268], ["O", 0.066, 0.3755, 0.5714], ["O", 0.8502, 0.3163, 0.4588], ["O", 0.006, 0.0587, 0.6508], ["Hf", 0.7125, 0.9547, 0.3686], ["Al", 0.5634, 0.1615, 0.2188], ["O", 0.9531, 0.2093, 0.9971], ["Hf", 0.2363, 0.3708, 0.5317], ["Hf", 0.2393, 0.901, 0.8987], ["O", 0.2019, 0.3121, 0.3626], ["Al", 0.1162, 0.8527, 0.4512], ["O", 0.3792, 0.8149, 0.4054], ["O", 0.9519, 0.2443, 0.2475], ["O", 0.2968, 0.3826, 0.7288], ["Hf", 0.0224, 0.3597, 0.3838], ["O", 0.6585, 0.6444, 0.8283], ["O", 0.6168, 0.0749, 0.4891], ["O", 0.2564, 0.46, 0.0013], ["Hf", 0.3515, 0.8904, 0.5694], ["Al", 0.6362, 0.7418, 0.5363], ["O", 0.873, 0.8103, 0.7466], ["O", 0.0351, 0.9506, 0.358], ["Al", 0.9695, 0.0907, 0.3079], ["O", 0.9766, 0.7298, 0.1529], ["O", 0.5496, 0.6263, 0.6125], ["O", 0.8411, 0.6541, 0.9506], ["Hf", 0.8038, 0.7197, 0.1154], ["Al", 0.4825, 0.1596, 0.4785], ["Hf", 0.6227, 0.0075, 0.6697], ["Al", 0.687, 0.5411, 0.6989], ["Al", 0.1246, 0.0986, 0.5573], ["Al", 0.9774, 0.9265, 0.7474], ["O", 0.9208, 0.4982, 0.3289], ["O", 0.0678, 0.3986, 0.8519], ["O", 0.7493, 0.6297, 0.5759], ["O", 0.749, 0.8618, 0.536], ["Al", 0.2944, 0.6017, 0.0521], ["O", 0.2253, 0.7407, 0.5476], ["O", 0.6837, 0.0911, 0.9376], ["Hf", 0.8325, 0.1623, 0.8588], ["O", 0.5842, 0.4165, 0.0136], ["O", 0.1401, 0.5244, 0.4134], ["O", 0.4367, 0.6343, 0.0718], ["O", 0.0328, 0.1691, 0.4467], ["Al", 0.4929, 0.7738, 0.31], ["O", 0.4146, 0.0577, 0.5871], ["O", 0.3047, 0.0634, 0.8294], ["O", 0.2038, 0.9712, 0.5144], ["O", 0.6393, 0.0188, 0.2116], ["Hf", 0.1248, 0.7072, 0.6929], ["O", 0.8412, 0.0664, 0.4003], ["O", 0.2353, 0.5783, 0.2056], ["Hf", 0.6047, 0.9566, 0.0381], ["O", 0.9319, 0.0083, 0.8854], ["O", 0.6168, 0.7909, 0.3832], ["O", 0.5032, 0.8403, 0.9357], ["O", 0.5263, 0.849, 0.61], ["O", 0.101, 0.8503, 0.8082], ["O", 0.8402, 0.4191, 0.1033]]}, "run_times": ["r²SCAN and HSE06 on the channel in our DFT code, 2 runs (3 to 12 atoms): 17 to 235 s each on 16 vCPUs (AMD EPYC, Intel Xeon).", "melt, quench and vibrations of the glass with PET-MAD, 6 runs (112 atoms): 1,629 to 2,533 s each on 4 vCPUs (AMD EPYC).", "r²SCAN relaxation of the glass in our DFT code, 6 runs (112 atoms): 223 to 724 s each on 16 vCPUs (AMD EPYC, Intel Xeon).", "levels of the glass in our DFT code, once with HSE06 and twice with dielectric-dependent PBE0, 6 runs (112 atoms): 414 to 774 s each on 16 vCPUs (AMD EPYC, Intel Xeon).", "melt and quench of the film with PET-MAD, 16 runs (152 atoms): 2,379 to 5,106 s each on 4 vCPUs (AMD EPYC).", "relaxation of the sheet on the film with PET-MAD and D3, 16 runs (188 atoms): 574 to 881 s each on 4 vCPUs (AMD EPYC).", "r²SCAN+rVV10 relaxation of the stack in our DFT code, 16 runs (188 atoms): 121 to 443 s each on 16 vCPUs (AMD EPYC, Intel Xeon)."]}